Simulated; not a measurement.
{"material": "amorphous SiO₂/largely crystalline HfO₂ with an oxide layer of 75% P and 25% In", "family": "dipole layers between amorphous silica and largely crystalline hafnia", "design": {"dopant": "P", "codopant": "In", "share": 25}, "added_cations_1e14_per_cm2": {"In": 1.81, "P": 5.44}, "method": "Learned potentials made this structure. NEP89 quenched the two films, and PET-MAD relaxed them, and then, with every mass set to 25 u, melted the middle of the stack at 5000 K, held it at 3200 K for 4.5 ps, cooled it to 1400 K in 9 ps and then to 100 K, and relaxed it. r²SCAN at 500 eV (PAW, Γ point, dipole correction) then relaxed it for up to 12 steps, towards 0.12 eV/Å. Atoms tagged 0 stayed where the potentials put them, and those tagged 2 moved as one body. The undoped stacks' and crystalline oxides' values were calculated beforehand in the DFT code, with the same PAW files. A threshold shift is the vacuum step of a blank, which is the same stack with a layer of HfO₂, less this stack's. In trials with P alone, no chain of bonds joined the silica to the hafnia in 3 of 16 cells. The shift of such a cell is that of two separate faces with the oxide between them, and not of a bonded gate stack.", "check_against_measurements": "This method missed its check: for six elements, differences between mean shifts were 0.32 V off, where 0.25 was allowed and predicting no change gives 0.44. That supports a large change's direction, and not its size. The other quantities are unchecked. No measured shift was compared for In. No measured shift was compared for P.", "limits": "There is no silicon channel, gate metal or fixed charge, and the layer was put at the interface by hand. The potentials have no explicit long-range electrostatics. PET-MAD's energies favour large dipoles more than r²SCAN's do, so it probably exaggerates differences between layers. The slab's free faces can set its gap. The melt's height is fixed by an assumed volume for each oxide, which the added thickness mostly repeats.", "note": "This is one small glass. Its step scatters from glass to glass by 0.6 to 1.2 V, depending on the layer, so only the mean of many is a prediction. A state's shares are as the DFT code divides it among the atoms, and another division would give other shares.", "zero_of_the_shifts": "The blank only adds HfO₂ to HfO₂, which should shift nothing, yet its vacuum step lies 0.26 ± 0.05 V from that of the stack with no layer, for an unknown cause. So the zero of these shifts is unsure by about that much, and those from the blank were mostly more negative than the measured ones.", "threshold_shift_of_all_cells_V": {"mean": -0.354, "standard_error": 0.098, "cells": 124, "mean_from_the_stack_with_no_layer": -0.081}, "r2SCAN": {"vacuum_step_hafnia_less_silica_eV": -1.784, "slab_gap_eV": 3.233, "highest_filled_state_shares": {"O": 0.95, "Si": 0.01, "Hf": 0.0, "P": 0.04, "In": 0.0}, "lowest_empty_state_shares": {"O": 0.53, "Si": 0.0, "Hf": 0.08, "P": 0.03, "In": 0.36}, "threshold_shift_V": 0.785, "largest_force_left_eV_per_angstrom": 0.068, "dopants": {"In": {"effective_coordination_number": 4.75, "oxygen_bond_angstrom": 2.136, "share_of_its_oxygens_on_Si": 0.0, "share_of_its_oxygens_on_Hf": 0.38}, "P": {"effective_coordination_number": 3.9, "oxygen_bond_angstrom": 1.545, "share_of_its_oxygens_on_Si": 0.12, "share_of_its_oxygens_on_Hf": 0.62}}, "Si_O_Si_bridges": 46, "oxygens_on_one_Si": 4, "O_O_bonds": 0}, "structure_from_the_learned_potentials": {"cell_angstrom": [10.5, 10.5, 30.0], "elements": "O O Si Si Si Si O Si O O O Si O O O O O O O O Si Si Si Si O O O O O O O Si O O O O O O Si O Si O O O Si Si Si Si O O Si Si Si O O O Si O O O O O O Si Si Si O O O O O O Hf O O O Hf O Hf O O Hf Hf O Hf O O O O Hf O Hf Hf O O O O O O O O O O O O O O O O Hf O O Hf Hf O Hf O O O O Hf Hf Hf O Hf Hf Hf Hf O O O O O O Hf O O O O Hf Hf O O Hf P P P O P O O O O O O P O O P O O O O O O O In O In O", "tags": "01000011111001110101001001000010001001101101101111101111101100010011000011211122222122212221112211222121211111121222211212121221121122211211212111111111111111111111111111", "positions_angstrom": [[1.488, 1.186, 6.936], [3.796, 1.324, 10.196], [5.208, 3.607, 6.281], [2.001, 6.512, 8.501], [0.108, 1.765, 7.631], [2.524, 10.424, 6.711], [0.187, 3.889, 11.026], [7.923, 1.301, 11.925], [3.469, 3.448, 11.897], [3.208, 1.562, 13.145], [6.941, 2.577, 12.033], [10.142, 4.735, 7.931], [2.964, 9.984, 8.229], [10.115, 9.271, 9.883], [4.879, 9.523, 10.044], [7.574, 0.608, 13.335], [0.076, 7.246, 5.137], [7.405, 9.054, 14.559], [6.92, 10.474, 6.149], [5.534, 9.69, 12.665], [5.449, 0.636, 6.483], [6.545, 5.991, 6.422], [4.624, 5.924, 11.456], [3.738, 6.014, 6.145], [5.057, 3.62, 7.897], [6.622, 3.894, 9.943], [7.717, 6.801, 5.666], [5.443, 2.107, 5.804], [2.614, 6.814, 5.313], [1.752, 9.341, 5.779], [2.213, 7.26, 9.896], [5.653, 4.68, 8.96], [9.348, 0.839, 7.122], [1.266, 7.563, 7.505], [8.358, 8.356, 11.092], [9.539, 5.99, 7.11], [3.376, 6.123, 7.73], [3.166, 8.832, 11.858], [9.507, 4.929, 10.613], [9.103, 8.836, 6.252], [4.766, 8.877, 11.518], [0.014, 1.808, 9.248], [10.342, 3.314, 7.15], [9.466, 1.747, 11.787], [6.861, 4.093, 11.528], [9.23, 7.217, 6.066], [3.035, 1.886, 11.51], [6.37, 10.213, 13.942], [4.534, 5.364, 9.929], [9.091, 4.444, 9.123], [0.132, 2.276, 10.804], [4.172, 0.146, 9.108], [2.267, 7.533, 11.498], [8.293, 4.85, 11.674], [9.998, 6.446, 10.423], [0.747, 7.923, 11.976], [9.977, 7.978, 10.927], [7.96, 9.428, 8.346], [1.493, 1.606, 11.271], [7.742, 0.357, 10.591], [6.523, 4.466, 5.855], [3.907, 4.44, 5.718], [3.986, 0.092, 5.963], [8.452, 9.559, 9.91], [1.427, 7.761, 5.889], [8.323, 10.082, 6.92], [5.694, 4.966, 12.227], [5.346, 7.38, 11.439], [5.176, 6.732, 5.955], [1.083, 5.178, 8.541], [6.45, 5.825, 8.073], [5.37, 0.556, 8.102], [7.571, 1.647, 20.823], [9.753, 4.632, 16.631], [7.613, 4.167, 23.041], [9.368, 2.598, 20.316], [2.426, 9.476, 19.63], [9.29, 5.652, 21.232], [7.614, 7.948, 24.42], [0.619, 6.701, 22.838], [4.114, 4.172, 23.05], [5.864, 5.283, 23.324], [4.112, 7.95, 24.425], [9.326, 7.181, 19.078], [5.864, 0.039, 23.332], [0.614, 4.172, 23.05], [9.364, 1.402, 24.812], [5.667, 2.664, 17.738], [2.363, 1.406, 24.82], [4.114, 2.702, 24.444], [5.864, 1.404, 24.81], [0.628, 6.222, 20.512], [7.612, 6.576, 20.568], [2.404, 0.218, 21.242], [2.364, 9.099, 24.857], [2.364, 3.851, 24.863], [3.114, 6.233, 12.064], [9.273, 0.135, 21.184], [9.36, 3.847, 24.862], [0.617, 9.426, 23.04], [4.106, 1.453, 22.857], [4.191, 0.273, 19.277], [2.362, 6.656, 24.803], [5.922, 5.695, 21.244], [7.612, 1.449, 22.855], [5.915, 2.674, 20.779], [2.49, 2.687, 20.678], [7.628, 8.562, 20.422], [5.967, 7.122, 19.093], [5.042, 0.74, 16.936], [9.042, 9.82, 17.88], [4.102, 6.702, 22.84], [5.586, 7.126, 17.059], [0.616, 7.949, 24.425], [5.866, 9.095, 24.852], [2.364, 0.045, 23.338], [7.614, 9.422, 23.034], [4.028, 8.275, 20.29], [7.118, 0.482, 16.626], [4.112, 9.426, 23.04], [9.62, 9.217, 19.757], [0.614, 2.702, 24.444], [4.181, 1.688, 20.8], [9.365, 6.652, 24.792], [0.796, 1.669, 20.602], [9.364, 5.282, 23.324], [2.363, 5.289, 23.329], [5.748, 9.256, 19.649], [5.91, 0.132, 21.227], [5.867, 3.848, 24.863], [5.973, 5.134, 17.071], [0.874, 8.242, 20.325], [5.862, 6.655, 24.79], [0.616, 1.454, 22.857], [7.614, 2.7, 24.44], [2.422, 5.547, 21.194], [0.695, 0.056, 19.374], [9.362, 9.092, 24.85], [8.873, 7.005, 14.908], [9.531, 3.587, 18.438], [9.365, 0.039, 23.333], [2.122, 8.701, 17.711], [7.612, 6.695, 22.836], [4.159, 6.179, 20.382], [5.941, 4.105, 18.221], [3.329, 3.154, 13.517], [1.91, 2.41, 17.23], [0.262, 4.89, 19.162], [8.127, 0.541, 17.729], [7.418, 4.222, 18.849], [7.615, 7.779, 16.806], [0.962, 2.243, 16.043], [7.266, 0.505, 19.08], [1.972, 3.839, 13.848], [2.522, 6.525, 18.827], [2.346, 7.202, 17.45], [5.318, 9.259, 17.605], [3.042, 1.355, 17.223], [7.55, 7.677, 15.211], [4.807, 4.583, 19.162], [6.184, 6.993, 15.057], [5.291, 0.266, 15.025], [3.617, 6.994, 16.622], [4.434, 3.426, 14.435], [8.895, 1.828, 17.642], [2.51, 3.833, 17.135], [1.123, 4.371, 15.636], [1.155, 6.628, 16.626], [9.514, 6.664, 17.03], [0.954, 2.405, 18.504]]}, "structure_after_r2SCAN": {"cell_angstrom": [10.5, 10.5, 30.0], "elements": "O O Si Si Si Si O Si O O O Si O O O O O O O O Si Si Si Si O O O O O O O Si O O O O O O Si O Si O O O Si Si Si Si O O Si Si Si O O O Si O O O O O O Si Si Si O O O O O O Hf O O O Hf O Hf O O Hf Hf O Hf O O O O Hf O Hf Hf O O O O O O O O O O O O O O O O Hf O O Hf Hf O Hf O O O O Hf Hf Hf O Hf Hf Hf Hf O O O O O O Hf O O O O Hf Hf O O Hf P P P O P O O O O O O P O O P O O O O O O O In O In O", "tags": "01000011111001110101001001000010001001101101101111101111101100010011000011211122222122212221112211222121211111121222211212121221121122211211212111111111111111111111111111", "positions_angstrom": [[1.488, 1.186, 6.936], [3.774, 1.372, 10.077], [5.208, 3.607, 6.281], [2.001, 6.512, 8.501], [0.108, 1.765, 7.631], [2.524, 10.424, 6.711], [0.227, 3.843, 11.026], [7.992, 1.201, 11.924], [3.622, 3.362, 11.846], [3.51, 1.386, 12.995], [6.98, 2.46, 12.036], [10.142, 4.735, 7.931], [2.964, 9.984, 8.229], [10.153, 9.198, 9.845], [4.882, 9.558, 10.075], [7.762, 0.364, 13.291], [0.076, 7.246, 5.137], [7.819, 8.523, 14.27], [6.92, 10.474, 6.149], [5.782, 9.386, 12.598], [5.449, 0.636, 6.483], [6.545, 5.991, 6.422], [4.612, 5.817, 11.422], [3.738, 6.014, 6.145], [5.057, 3.62, 7.897], [6.628, 3.875, 9.942], [7.717, 6.801, 5.666], [5.443, 2.107, 5.804], [2.614, 6.814, 5.313], [1.752, 9.341, 5.779], [2.231, 7.243, 9.906], [5.653, 4.68, 8.96], [9.348, 0.839, 7.122], [1.266, 7.563, 7.505], [8.398, 8.316, 11.081], [9.539, 5.99, 7.11], [3.376, 6.123, 7.73], [3.258, 8.748, 11.897], [9.528, 4.868, 10.637], [9.103, 8.836, 6.252], [4.836, 8.763, 11.47], [0.074, 1.778, 9.255], [10.342, 3.314, 7.15], [9.52, 1.691, 11.786], [6.878, 3.993, 11.532], [9.23, 7.217, 6.066], [3.102, 1.839, 11.445], [6.73, 9.748, 13.838], [4.473, 5.249, 9.912], [9.104, 4.438, 9.135], [0.184, 2.233, 10.814], [4.172, 0.146, 9.108], [2.306, 7.49, 11.512], [8.32, 4.73, 11.7], [10.025, 6.386, 10.5], [0.791, 7.924, 11.972], [10.019, 7.935, 10.926], [7.96, 9.428, 8.346], [1.542, 1.592, 11.344], [7.806, 0.31, 10.564], [6.523, 4.466, 5.855], [3.907, 4.44, 5.718], [3.986, 0.092, 5.963], [8.496, 9.506, 9.889], [1.427, 7.761, 5.889], [8.323, 10.082, 6.92], [5.715, 4.901, 12.203], [5.341, 7.257, 11.256], [5.176, 6.732, 5.955], [1.083, 5.178, 8.541], [6.45, 5.825, 8.073], [5.37, 0.556, 8.102], [8.297, 0.756, 20.656], [10.251, 3.962, 16.572], [8.39, 3.255, 22.855], [10.055, 1.758, 20.181], [3.133, 8.543, 19.482], [10.057, 4.792, 21.021], [8.391, 7.036, 24.234], [1.395, 5.789, 22.652], [4.89, 3.26, 22.864], [6.641, 4.371, 23.138], [4.888, 7.038, 24.239], [10.014, 6.354, 18.808], [6.641, -0.873, 23.146], [1.39, 3.26, 22.864], [10.14, 0.49, 24.626], [6.428, 1.884, 17.644], [3.139, 0.494, 24.634], [4.89, 1.79, 24.258], [6.64, 0.492, 24.624], [1.416, 5.346, 20.316], [8.369, 5.663, 20.325], [3.176, -0.688, 21.052], [3.14, 8.187, 24.67], [3.14, 2.939, 24.677], [3.127, 6.164, 12.066], [10.038, -0.743, 20.986], [10.137, 2.935, 24.676], [1.393, 8.514, 22.854], [4.883, 0.541, 22.671], [4.954, -0.572, 19.083], [3.139, 5.744, 24.617], [6.687, 4.833, 21.062], [8.389, 0.537, 22.669], [6.654, 1.79, 20.607], [3.217, 1.779, 20.504], [8.37, 7.667, 20.223], [6.665, 6.272, 18.884], [5.672, -0.044, 16.973], [9.797, 9.078, 17.654], [4.878, 5.79, 22.653], [6.232, 6.319, 16.834], [1.392, 7.037, 24.239], [6.642, 8.183, 24.666], [3.14, -0.867, 23.152], [8.39, 8.51, 22.848], [4.78, 7.435, 20.174], [7.76, -0.339, 16.471], [4.888, 8.514, 22.854], [10.326, 8.365, 19.522], [1.39, 1.79, 24.258], [4.912, 0.805, 20.631], [10.141, 5.74, 24.606], [1.505, 0.779, 20.416], [10.14, 4.37, 23.138], [3.14, 4.377, 23.143], [6.492, 8.364, 19.467], [6.656, -0.763, 21.051], [6.643, 2.936, 24.676], [6.708, 4.334, 16.898], [1.54, 7.383, 20.163], [6.638, 5.743, 24.604], [1.392, 0.542, 22.671], [8.39, 1.788, 24.254], [3.193, 4.669, 21.008], [1.449, -0.825, 19.193], [10.139, 8.18, 24.664], [9.452, 6.569, 14.625], [10.184, 2.82, 18.333], [10.142, -0.873, 23.147], [2.828, 7.946, 17.497], [8.388, 5.783, 22.65], [4.932, 5.354, 20.25], [6.659, 3.342, 18.08], [3.645, 2.95, 13.434], [2.558, 1.668, 17.152], [1.042, 4.019, 18.986], [8.805, -0.254, 17.536], [8.111, 3.53, 18.769], [8.195, 7.198, 16.558], [1.62, 1.566, 15.951], [7.97, -0.384, 18.902], [2.277, 3.552, 13.843], [3.17, 5.822, 18.701], [2.999, 6.438, 17.286], [5.959, 8.383, 17.455], [3.694, 0.627, 17.167], [8.095, 7.167, 14.955], [5.502, 3.79, 18.991], [6.796, 6.354, 14.832], [5.725, -0.375, 15.049], [4.256, 6.136, 16.475], [4.779, 3.234, 14.303], [9.492, 1.084, 17.507], [3.14, 3.094, 17.134], [1.685, 3.74, 15.738], [1.766, 5.882, 16.513], [10.056, 6.025, 16.732], [1.575, 1.56, 18.398]]}, "run_times": ["melt and quench of 2 cells with the learned potential PET-MAD, 64 runs (170 atoms): 2,141 to 4,055 s each on 4 vCPUs (AMD EPYC, Intel Xeon).", "r²SCAN relaxation, 128 runs (170 atoms): 120 to 1,456 s each on 16 vCPUs (AMD EPYC, Intel Xeon).", "HSE06 single point, 4 runs (170 atoms): 403 to 1,291 s each on 16 vCPUs (AMD EPYC, Intel Xeon)."]}